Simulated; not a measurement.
{"formula": "BaNpO4(OH)·H2O", "space_group": "P-1", "property": "lattice thermal conductivity", "of": {"temperature_K": 600}, "method": {"name": "the phonons' Boltzmann equation with three-phonon, four-phonon and isotope scattering, and wave-like tunnelling between branches, on forces from r²SCAN", "program": "The DFT code, phono3py 4.13 and FourPhonon 1.3, with our own scripts for the force constants", "known_error": "In our tests near 300 K, some in PBEsol, crystals that were too anharmonic for this method or had imaginary modes came out at 0.3 to 4 times the measured value."}, "notes": ["The crystal is taken as perfectly ordered, and any mixing of its elements on one kind of site, as in a solid solution, would usually lower the conductivity, and greatly if their masses differ widely.", "An element's sites are numbered in the order in which the structure lists them.", "Np is taken as one isotope, and the defects that radioactive decay leaves in a real crystal, which lower its conductivity, are left out.", "Wavevectors q are in the reciprocal axes of the conventional cell.", "The vibrations are calculated without spin–orbit coupling, which can shift them with such heavy atoms.", "We haven't tested the vibrations of any compound of Np, Pu, Am or Cm against measurement.", "The remaining notes are on the crystal's structure and ground state.", "Where empty 5f levels set the gap, that in r²SCAN can be far narrower than a hybrid functional's, and we haven't tested it against measurement.", "With spin–orbit coupling a gap in r²SCAN is usually too narrow, so it needn't be nearer the real one than the gap without."], "caution": "Some of these results are doubtful; see the notes after them.", "structure": {"cell": {"a": 6.79, "b": 7.009, "c": 7.406, "alpha": 89.58, "beta": 65.52, "gamma": 66.42}, "sites": [["Ba", "2i", 0.2089, 0.4601, 0.167], ["Np", "1a", 0, 0, 0], ["Np", "1h", 0.5, 0.5, 0.5], ["O", "2i", 0.0754, 0.2341, 0.9799], ["O", "2i", 0.2108, 0.4918, 0.54], ["O", "2i", 0.2475, 0.8418, 0.0712], ["O", "2i", 0.2938, 0.8658, 0.6585], ["O", "2i", 0.3207, 0.0808, 0.3245], ["O", "2i", 0.4648, 0.4384, 0.7554], ["H", "2i", 0.2667, 0.9543, 0.5612], ["H", "2i", 0.3443, 0.964, 0.2354], ["H", "2i", 0.4774, 0.061, 0.3121]], "relaxed_in": "r²SCAN", "starting_structure": "a calculated one from the Materials Project"}, "values": {"conductivity_W_per_m_K": null}, "ground_state": {"method": "r²SCAN", "program": "dft", "energy_above_hull_meV_per_atom": 30, "magnetic_order": "none"}, "notes_on_the_results": {"notes": ["The conductivity isn't settled, since at 600 K the calculated widths of its phonons are on average 47.6% of their frequencies, counting none as over 100%, and we trust this perturbation theory only up to 8%. Without four-phonon scattering, whose calculated rates are unsure once they are so high, the mean width would be 11.3%. The fitted force constants give no imaginary phonon.", "The solution itself came to 1.63 W/(m K), as a mean over directions. That and the figures below may be far off, and count as no values. In our tests, crystals that were too anharmonic mostly came out at 0.4 to 0.9 times their measured conductivities, but CuI at 4 times. The force constants were fitted to the forces in 142 randomly displaced supercells, with Born charges found by perturbation theory with r²SCAN.", "By direction, the solution came to 2.27 W/(m K) along a, 1.67 along b and 1.67 along c, and its principal values are 1.10, 1.30 and 2.49. The lowest lies 25° from the normal to a and b.", "The heat capacity is 2.58 MJ/(m³ K). In displacements as large as classical thermal motion's, the cubic forces are 24% of the harmonic ones. The strongest bonds set that figure, which says little of a loosely held atom. Over all the modes, most of which carry little heat, the phonons' widths are on average 47.6% of their frequencies, and would be 11.3% without four-phonon scattering. Four-phonon collisions make 37% of the scattering of those that carry the heat.", "Half of the heat is carried by phonons below 33 cm⁻¹, and nine tenths below 93, in a spectrum that reaches 3622 and whose widest gap runs from 1560 to 3427. Half is carried by free paths of over 4.9 nm, in modes that hold 0.42% of the heat capacity. Half is carried by phonons that are faster than 2.0 km/s, and half by those that live longer than 2.0 ps. These medians follow whichever modes still carry the heat, so more scattering can raise them. Those figures are of the mean over directions. In the worst one, half of the heat is carried by modes that hold 0.31% of the heat capacity, and the carriers' velocities have a median component that way of 1.6 km/s, and their lifetimes a median of 1.8 ps. In the best, those are 0.27%, 1.5 km/s and 2.0 ps.", "By frequency, in steps of 50 cm⁻¹ from zero, the shares of the heat are 76, 15, 2, 1, 1 and 1%, with 4% above 300. By branch, counted from the lowest at each wavevector, the first 6 carry 29, 27, 24, 4, 2 and 1%, and the other 60 together 12%.", "These are the 8 modes with the largest shares of the heat on this mesh of 343 wavevectors, each with its number of equivalent wavevectors, its frequency, speed and lifetime, and their joint share: branch 3 at q = (1/7, 0, 0), ×2, 29 cm⁻¹, 3.5 km/s, 4.5 ps, 3.3%; branch 3 at q = (0, 1/7, 0), ×2, 27 cm⁻¹, 3.4 km/s, 4.4 ps, 3.2%; branch 3 at q = (1/7, 0, 1/7), ×2, 35 cm⁻¹, 4.1 km/s, 2.9 ps, 3.0%; branch 3 at q = (1/7, 1/7, 0), ×2, 32 cm⁻¹, 3.6 km/s, 3.4 ps, 2.8%; branch 1 at q = (0, 0, 1/7), ×2, 15 cm⁻¹, 2.1 km/s, 11 ps, 2.7%; branch 2 at q = (1/7, 0, 0), ×2, 19 cm⁻¹, 3.0 km/s, 5.0 ps, 2.7%; branch 1 at q = (1/7, 0, 0), ×2, 15 cm⁻¹, 2.2 km/s, 8.5 ps, 2.5%; branch 1 at q = (1/7, 1/7, 0), ×2, 15 cm⁻¹, 2.0 km/s, 9.3 ps, 2.5%. The modes nearest Γ also stand for the longer waves that the mesh misses, so their shares, and those of the lowest frequencies, depend on the mesh. The four-phonon rates are sampled at random, so the lifetime and share of a mode that is scattered mostly that way can be far off.", "It would be 14% higher without four-phonon scattering, the same with one isotope of each element, and the same by relaxation times, which treat every collision as resisting the flow. Tunnelling between modes gives 85% of it, or 1.4 W/(m K), which is left out of the shares of the heat above. Our own correction for the longest sound waves, which phono3py's mesh samples poorly, gives 3% of the conductivity. In grains of 100 nm, whose walls scatter every phonon, it is 1.61 W/(m K), or 99% as much. That includes 1.4 W/(m K) of tunnelling, which was calculated again with the walls' scattering added to the modes' widths. Of the heat in those grains, tunnelling aside, half is carried below 34 cm⁻¹ and nine tenths below 101, and the lowest three branches carry 78%. With tunnelling, the conductivity within such a grain is 2.25 W/(m K) along a, 1.65 along b and 1.65 along c. Tunnelling isn't calculated again for the mean values without four-phonon scattering and with one isotope of each element, but is held at 1.4 W/(m K).", "By the fitted force constants, the lowest optical mode at Γ is 52 cm⁻¹, with 51% of its kinetic energy on Np (29% on Np1 and 22% on Np2), 30% on Ba and 17% on O; and the lowest mode of the waves that double the cell, at q = (0, 1/2, 0), is 27 cm⁻¹, with 45% of its kinetic energy on Ba, 40% on Np (40% on Np2) and 14% on O. Under 40 cm⁻¹ the fit can be off by tens of cm⁻¹, and can hide a weak instability. A mode can be low because its atoms are heavy, so these shares needn't show which atom is held most loosely.", "At 600 K its phonons are strongly damped. Heat then also shifts their frequencies, which is left out, and can change the value by a third or more. The widths and the four-phonon share may be too high, and the conductivity too low, since the crystal has stiff bonds, with phonons up to 3622 cm⁻¹, and where such bonds swing, as in a molecular ion, this method can overstate four-phonon scattering. Hydrogen's zero-point motion is large, and its effect on the force constants is left out. In our test, r²SCAN gave LiH 1.5 times its measured conductivity, and NaH 3 times a pressed pellet's.", "A separate calculation of its harmonic spectrum, by frozen waves, found no imaginary mode at its own wavevectors."]}, "run_times": {"this_property": ["Drawing of randomly displaced supercells: 3 s on 4 vCPUs (AMD EPYC).", "r²SCAN single point, 146 runs: from 24 s (66 atoms, 9 k-points) to 6.5 min (110 atoms, 9 k-points) on 16 vCPUs, summing to 4.3 h.", "r²SCAN DFPT permittivity and Born charges with their ground state (22 atoms, 60 k-points, 96-point k-mesh for the field's response in a reduced basis): 8.1 min on 16 vCPUs (Intel Xeon).", "phono3py and FourPhonon, phonon Boltzmann transport with three-phonon scattering and randomly sampled four-phonon processes, after a fit of force constants to given forces (22 atoms, 343 three-phonon q-points): 19 min on 16 vCPUs (AMD EPYC).", "Together these used 76 vCPU-hours."]}}